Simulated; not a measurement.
{"formula": "LiMgPaS4", "space_group": "Imma", "property": "orbital make-up of the electronic states", "method": {"name": "r²SCAN, with Löwdin's projections of the states", "program": "our DFT code", "known_error": "In our tests on 61 crystals, our DFT code and VASP agreed within 0.05 eV on a centre and 1 point on a share nine times in ten, but another choice of orbitals often changes a share by 10 to 60% of itself, and typically moves a centre by 0.1 eV, or by 0.3 for an early metal's d and 0.7 for a metal's p."}, "notes": ["Our DFT code projects the states on free atoms' orbitals, made orthogonal by Löwdin's method, and our own script averages over energy, so counts and shares are approximate.", "A shell's centre is the mean energy of the middle 80% of its filled states, over all its element's atoms, and its marks are the means around their 10% and 90% points. Its count includes its share of the bonds, so a formally empty shell has one too.", "Energies are from the valence-band top, and states are counted down to −12 eV, or −17 for Pa 6d and S 3p. A shell may have gaps between its marks, so its centre is a mean and needn't be a level. Weight in a distant band can pull a mark far out, and the centre too.", "In reality the 5f states of Pa are much changed by spin–orbit coupling and by correlation, which are left out, so their figures are only a rough guide.", "The shares of the highest filled and the lowest empty state are means over any states that are degenerate with them. Those within 0.3 eV can differ, since a flatter band nearby can outweigh that state.", "The rest of the states lies in shells that aren't named, such as most elements' outer s, or in no orbital, as between the atoms. Most metals' empty p shells aren't projected on, so their neighbours' counts and shares take in part of that weight.", "The d shell of Pa is wide enough to take in part of the neighbours' states, so its weight in the filled states can be too high.", "The remaining notes are on the crystal's structure and ground state.", "Few compounds of Pa have been made, so a missing competing phase is likelier than usual.", "The gap in r²SCAN is typically 20 to 30% too narrow, by our tests.", "With spin–orbit coupling a gap in r²SCAN is usually too narrow, so it needn't be nearer the real one than the gap without."], "structure": {"cell": {"a": 7.518, "b": 8.133, "c": 10.457}, "sites": [["Li", "4e", 0, 0.25, 0.6521], ["Mg", "4c", 0.25, 0.25, 0.25], ["Pa", "4a", 0, 0, 0], ["S", "8h", 0, 0.0288, 0.2464], ["S", "8i", 0.2332, 0.25, 0.9953]], "relaxed_in": "r²SCAN", "starting_structure": "a calculated one from the Alexandria database"}, "values": {"filled_shells": {"Pa 6d": {"electrons_per_atom": 2.7, "centre_eV": null, "lower_mark_eV": null, "upper_mark_eV": -1.2}, "Pa 5f": {"electrons_per_atom": 1.7, "centre_eV": -0.95, "lower_mark_eV": -3.3, "upper_mark_eV": -0.2}, "S 3p": {"electrons_per_atom": 4.7, "centre_eV": -1.5, "lower_mark_eV": -3.0, "upper_mark_eV": -0.3}}, "shares_within_0.3_eV_of_the_valence_band_top_percent": {"S 3p": 83, "Pa 5f": 12, "Pa 6d": 1, "the rest": 3}, "shares_within_0.3_eV_of_the_conduction_band_bottom_percent": {"Pa 5f": 95, "S 3p": 2, "Pa 6d": 2, "the rest": 1}, "shares_of_the_highest_filled_state_percent": {"S 3p": 91, "Pa 5f": 6, "the rest": 3}, "shares_of_the_lowest_empty_state_percent": {"Pa 5f": 95, "S 3p": 1, "the rest": 4}}, "ground_state": {"method": "r²SCAN", "program": "our DFT code", "energy_above_hull_meV_per_atom": 15, "magnetic_order": "none"}, "notes_on_the_results": {"notes": ["Part of Pa 6d lies far down, among the s bands, which pull its lower mark down to −11.5 eV, and can pull its centre too, which comes out at −4.02 eV, so neither is given as a value."]}, "run_times": {"this_property": ["Our DFT code, r²SCAN single point with density of states (14 atoms, 4×4×4 k-mesh, 9×9×9 k-mesh for the density of states): 32 s on 16 vCPUs (Intel Xeon)."]}}